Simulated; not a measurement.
{"formula": "Ba3AlF9", "space_group": "Pnma", "property": "point defect", "of": {"defect": "interstitial Ba"}, "method": {"name": "r²SCAN supercell at one k-point, searched from several starting structures in PBEsol, relaxed in VASP, given its energies by single points in our DFT code, corrected for its size, and set against HSE06's band edges", "program": "VASP 6.6.1 for the supercells' structures, with our DFT code for their energies, our DFT code for the band edges and the permittivity, and pydefect 0.10.1 for the correction", "known_error": "This sort of defect wasn't checked systematically, but donors' levels deeper than 0.1 eV were 0.4 eV from measured ones on average, and anion vacancies' 0.6 eV; formation energies were 0.5 eV off for Schottky and Frenkel pairs, nearly all in halides, and a like calculation of neutral oxygen vacancies was 0.8 eV off. All those tests but the oxygen vacancies' had VASP's energies for the supercells, and not our DFT code's. The cells weren't relaxed again in our DFT code, which would usually change the energies only slightly. A capture's relaxation and emission peak are more sensitive to that."}, "notes": ["Charges from +2 to −4 were calculated, in a supercell of 104 atoms whose images lie 11.1 Å apart. There, at one mean-value k-point, away from Γ, VASP relaxed 21 defect structures with PBEsol, and then, with r²SCAN, the best at each charge that the defect held. A relaxation stops, often at its first step in the second functional, once it is predicted to gain under 4 meV more in the first or 8 meV in the second, and that gain is counted. One that runs out of steps may have up to 50 meV left. The size correction (after Kumagai and Oba) uses a static permittivity of 8 to 55 by axis.", "The remaining notes are on the crystal's structure and ground state.", "The gap of a halide in r²SCAN is typically 25 to 35% too narrow, by our tests."], "caution": "Some of these results are doubtful; see the notes after them.", "structure": {"cell": {"a": 10.072, "b": 5.543, "c": 14.835}, "sites": [["Ba", "4c", 0.053, 0.25, 0.1015], ["Ba", "4c", 0.1699, 0.25, 0.5429], ["Ba", "4c", 0.2653, 0.25, 0.8202], ["Al", "4c", 0.4788, 0.25, 0.1682], ["F", "4c", 0.1381, 0.25, 0.275], ["F", "4c", 0.3281, 0.25, 0.1011], ["F", "4c", 0.3601, 0.25, 0.6523], ["F", "8d", 0.0458, 0.0179, 0.4071], ["F", "8d", 0.0812, 0.5192, 0.7413], ["F", "8d", 0.1491, 0.0032, 0.9567]], "relaxed_in": "r²SCAN", "starting_structure": "a measured one from the Crystallography Open Database"}, "values": {"host_band_gap_eV": 8.95, "stable_charges": null, "transition_levels": [{"charges": "+2/+1", "above_valence_band_eV": 7.42, "below_conduction_band_eV": 1.53}, {"charges": "+1/0", "above_valence_band_eV": null, "below_conduction_band_eV": null}], "formation_energy_with_fermi_level_at_valence_band_top_eV": {"+2": -9.08, "+1": -1.66, "0": null}, "formation_energy_with_fermi_level_in_mid_gap_eV": -0.13, "growth_for_these_energies": {"favours_the_defect": "most", "chemical_potentials_from_elements_at_0_K_eV": {"Ba": -1.83}, "in_equilibrium_with": ["the phases into which the crystal would decompose, in its place", "elemental Al", "solid BaF₂ from the Materials Project", "solid Ba₃Al₂F₁₂ from the Materials Project"]}, "opposite_growth": {"chemical_potentials_from_elements_at_0_K_eV": {"Ba": -10.37}, "in_equilibrium_with": ["the phases into which the crystal would decompose, in its place", "F₂ gas at 1000 K and 1 bar", "solid BaF₂ from the Materials Project"], "adds_to_formation_energy_eV": 8.54}, "unpaired_electrons": {"+2": 0, "+1": 1, "0": 0}, "capture_of_a_carrier": {"charge_before": 1, "captures": "hole", "zero_phonon_line_eV": 7.42, "relaxation_energy_eV": 1.34, "mean_phonon_energy_meV": 38, "huang_rhys_factor": 34.9, "classical_barrier_to_nonradiative_capture_eV": 6.88, "emission_peak_if_radiative_eV": 6.08, "emission_width_at_300_K_eV": 0.67}}, "ground_state": {"method": "r²SCAN", "program": "our DFT code", "energy_above_hull_meV_per_atom": 8, "magnetic_order": "none"}, "notes_on_the_results": {"notes": ["Aligned by the mean electrostatic potential, HSE06's valence-band top lies 1.06 eV below r²SCAN's, and its conduction-band bottom 0.29 eV above r²SCAN's, whose gap is 7.61 eV with the supercell's settings. Unless it is said below, a deep level stays put while those edges move, so its depth changes by that edge's shift.", "The formation energies and levels are from single points in our DFT code with r²SCAN, at the same k-point, on the structures that VASP relaxed: the perfect cell's and the defect's at charges of +2, +1, 0, −1, −2, −3 and −4. The elements' energies are our DFT code's too, as the chemical potentials are. The structures, the spins, the orbitals that decide which states count and the relaxation that follows a capture are VASP's. So are r²SCAN's own gap and band edges above, and the energy by which the perfect crystal traps a carrier, which therefore compares only roughly with the energies here.", "At a charge of +2, it has 10 F at 2.57 to 2.83 Å, and 3 F atoms have moved 1.5 to 1.8 Å away from it. At a charge of +1, with one unpaired electron and 80% of the atoms' spin on three Ba, it has 10 F at 2.59 to 2.93 Å, and 3 F atoms have moved 1.5 to 1.7 Å away from it. At a charge of −1, with one unpaired electron and 42% of the atoms' spin on two Ba, it has 8 F at 2.61 to 2.87 Å, and 4 F atoms have moved 1.6 to 1.9 Å away from it. At a charge of −3, with three unpaired electrons and 62% of the atoms' spin on four Ba, it has 5 F at 2.57 to 2.94 Å, and 2 F atoms have moved 1.5 to 1.8 Å off their sites. At a charge of −4, with two unpaired electrons and 33% of the atoms' spin on one Ba, it has 5 F at 2.64 to 3.08 Å, and 2 F atoms have moved 1.5 to 1.8 Å off their sites.", "At a charge of 0 it or the atoms near it can rearrange, but the best such structure that was found misses being stable by 0.14 eV where it comes nearest: it has 9 F at 2.61 to 2.95 Å, and 3 F atoms have moved 1.5 to 1.7 Å away from it.", "These energies put the crystal 8 meV per atom above its competing phases of other formulas, which is within the functional's error, so it is taken as level with them, which narrows the chemical potentials' range or fixes them. From its element at 0 K, whatever else that would form, it costs 1.83 eV less.", "At a charge of +1 the defect can capture a hole from the valence-band top, which frees 7.42 eV. The atoms then move, by 6.8 amu^½ Å in mass-weighted distance, and give 1.34 eV to phonons, so the emission peaks at 6.08 eV. Of that relaxation, 0.58 eV is the correction for the cell's size, mostly for the ions' polarisation beyond it. The motion and its forces are only those within the cell. By the forces that set off that motion, the phonons' mean energy is 38 meV, and so the Huang–Rhys factor is 35. That makes the band 0.53 eV wide at half its height in the cold, and 0.67 eV at 300 K. The two states' parabolas cross 6.9 eV up, which is the classical barrier to capture without light. Any error in HSE06's gap passes into these energies. Stiff modes rule the phonons' mean energy, so the Huang–Rhys factor is a lower bound. The hole is taken from its band's edge, though by this method it first traps itself in this crystal, by 1.40 eV, which would lower the zero-phonon line by as much. In our tests in GaN, this method's emission peaks were 0.15 to 0.9 eV too low.", "At a charge of −4 at least one starting structure didn't settle, or rearranged the whole cell, and is left out. The spin isn't settled, since with one unpaired electron the charge of −3 lies only about 0.03 eV higher than with three. At a charge of −1 or −3 or −4 the defect has more electrons than its kind usually holds. The extra electrons may be trapped on the host's atoms beside it, and no run shows whether they would be lower if trapped far away.", "The closed shell at a charge of 0 came out unstable beside a stable open one, from whose structure it wasn't started. So a lower form or spin of it may have been missed, and its energy and levels aren't settled. A charge more negative than 0 would be unusual for this defect, and isn't counted. Whether a charge more negative than 0 is stable isn't known, since that turns on an energy that this method can't give.", "These numbers aren't settled, and are only for information. The charges that came out stable are +2, +1, −1, −3 and −4. With the Fermi level at the valence-band top, the formation energy came out at 6.28 eV at a charge of 0, 13.95 eV at −1, 22.53 eV at −2, 30.77 eV at −3 and 39.49 eV at −4. Counted from the valence-band top, the runs put the level (+1/−1) at 7.81 eV, the level (−1/−3) at 8.41 eV and the level (−3/−4) at 8.72 eV.", "F₂ is taken as no richer than at 1000 K and 1 bar, and all else is at 0 K. With the Fermi level less than 4.54 eV above the valence-band top its energy is below zero, so it would form until it had pushed the Fermi level back.", "Each charge's spin was chosen at a k-point that splits degenerate levels, and in PBEsol unless another came close there, so a higher one may be the true one. Only its likeliest places were calculated, so a lower one may have been missed. Only the nearest neighbours are listed, so longer bonds may be left out. HSE06 often makes so wide a gap too narrow, by a few tenths of an eV or, in the widest, by over 2 eV, so levels may lie further from one edge or both than is given, and one just inside the true gap may be missed. The edges' error also passes into the formation energies of charged states, and of those with a shallow or localised carrier."]}, "run_times": {"this_property": ["Our DFT code, r²SCAN single point (52 atoms, 12 k-points): 26 s on 4 vCPUs (AMD EPYC).", "Our DFT code, HSE06 single point (52 atoms, 8 k-points): 2.5 min on 32 vCPUs (AMD EPYC).", "Our DFT code, r²SCAN single point with band energies (52 atoms, 30 k-points, bands at 4 k-points): 21 s on 16 vCPUs (AMD EPYC).", "Our DFT code, r²SCAN DFPT Γ-point phonons, permittivity and Born charges with their ground state (52 atoms, 12 k-points, further k-points of its own for the field's response): 3.6 min on 16 vCPUs (AMD EPYC).", "pydefect, finite-size charge corrections, 26 runs: 2 to 4 s each on 4 vCPUs, summing to 80 s.", "Our DFT code, r²SCAN single point, 8 runs (1 k-point): from 45 s (104 atoms) to 7.7 min (105 atoms, spin-polarised, charged cell) on 4 vCPUs (Intel Xeon), summing to 31 min.", "Its runs, timed or not, include those on the perfect crystal, and any on an element, but not those behind its hull of competing phases."]}}